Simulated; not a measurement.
{"material": "amorphous Al₂O₃", "defect": "interstitial Al", "method": "These results are calculated by density functional theory, in the hybrid HSE06 unless a key names another functional. The film is modelled by 6 periodic cells, with no surface, which were chosen from 8 for a low energy and a wide gap. First the learned potential PET-MAD-S 1.6 quenched them from the melt at about 60 K/ps, with springs to keep hot anions from pairing. r²SCAN then aged each by keeping whichever of over 100 local disturbances lowered it, and r²SCAN+rVV10 relaxed it to zero stress. Plain r²SCAN then relaxed its atoms once more. Each site is a random hollow of a cell. The film only relaxes about the defect, and isn't melted or annealed with it. The search can move the defect by a bond or more, and to another place at each charge. Our plane-wave PAW DFT code relaxed each charge at fixed volume and spin, first in r²SCAN (500 eV) from distorted starts and from the neighbouring charges' structures, and then in HSE06 (450 eV) from the best of those, at the k-point (¼, ¼, ¼), with Γ too for the band edges. Spin–orbit coupling and zero-point motion are left out. Charged cells have Kumagai and Oba's correction, and vertical levels that of Gake et al., both in our own code, with the film's dielectric constants from perturbation theory in r²SCAN, at Γ in one to three of its cells.", "known_error": "In our tests, mostly on vacancies, H and main-group guests in oxides and nitrides, a site's thermodynamic level in HSE06 moved by 0.05 eV in VASP at the same structures (root mean square), by 0.2 in a cell four times as large, and by 0.2 with 60% more starts, which moved a mean of six sites by 0.1. Most hardly moved, and a few by 1 eV or more. Those starts moved HSE06's vertical levels by 0.4 eV, and formation energies in both HSE06 and r²SCAN by 0.2, apart from two sites in Si₃N₄. Where we compared them, HSE06's gaps of such cells lay from about 1.5 eV under measured ones (SiO₂ and AlN) to about 1 over (Nb₂O₅), so whether a level near an edge is in a real film's gap isn't settled.", "check_against_measurements": "In HSE06, eleven vertical levels in amorphous oxides were 0.9 eV from measured absorption, photoemission and detrapping energies (root mean square), which misses our bar of 0.6, though an absorption also has the attraction that these leave out. The error in a change was 1.2 eV, against 2.1 for predicting none. HSE06's thermodynamic levels in two silicate glasses failed against redox potentials in melts: under 80% of pairs were in order, and changes were worse than predicting none. A melt compensates each charge and these cells don't, and the errors follow the defect's charge, by about 1 eV for each unit.", "definitions": "A level is the Fermi level at which two relaxed charges are equal in energy, whatever barrier lies between them. A vertical level keeps the atoms of its first charge, and has no attraction between electron and hole. Each method's edges are its own highest filled and lowest empty levels of the same cell with nothing added. They can be tail states, and they and the film's own traps can lie on the miscoordinated atoms that a fast quench leaves. U is the level at which a charge gains an electron less that at which it loses one. It is given only at sites where every carrier is on or beside the defect, so its mean needn't be the difference of the mean levels. A carrier counts as spread if under about half of it lies in a sphere of 15 atoms' volume. So small a cell can't hold a shallow, hydrogen-like state. A state with no unpaired electron is spin-restricted. Each method has its own state of each charge, which is the lowest that it found, except that one with a spread carrier has to be 0.7 eV lower to count, and one with a carrier trapped elsewhere 0.5 eV. Charges that weren't tried can be lower, as the film itself can trap further carriers. A bond is any contact within 0.45 Å of the covalent radii's sum that no third atom bridges at over 80°. Formation energies have the Fermi level at the method's own valence edge, and exchange atoms with fcc Al. They leave out what the glass itself gained, where undoing the defect shows a gain. An atom's spin or share is that in its Voronoi cell.", "charges_tried": ["+3", "+2", "+1"], "site": "5 of 6", "place_angstrom": [6.66, 10.28, 5.06], "the_host_cells_atoms_by_number_of_bonds_in_r2scan": {"Al": {"4": 24, "5": 18, "6": 2}, "O": {"2": 4, "3": 58, "4": 4}}, "structure_before_relaxing_made_from_the_r2scan_host": {"lattice_angstrom": [[10.76, 0.053, -0.124], [0.053, 10.451, 0.085], [-0.123, 0.085, 10.452]], "positions_angstrom": {"Al1": [5.57, 2.21, 2.63], "Al2": [6.56, 7.58, 10.44], "Al3": [8.26, 2.24, 7.97], "Al4": [1.29, 0.27, 4.81], "Al5": [3.82, 8.8, 1.04], "Al6": [1.55, 2.89, 6.32], "Al7": [9.18, 9.46, 0.87], "Al8": [4.74, 8.93, 8.48], "Al9": [1.46, 7.59, 5.53], "Al10": [5.71, 5.03, 8.74], "Al11": [4.79, 2.95, 6.31], "Al12": [0.52, 2.79, 3.82], "Al13": [7.01, 4.79, 1.19], "Al14": [9.42, 7.19, 7.05], "Al15": [5.37, 8.27, 4.06], "Al16": [2.75, 3.85, 2.06], "Al17": [10.48, 10.25, 8.64], "Al18": [10.44, 5.08, 5.86], "Al19": [2.83, 6.94, 2.74], "Al20": [4.54, 10.47, 5.92], "Al21": [7.46, 10.22, 8.78], "Al22": [10.41, 4.63, 1.31], "Al23": [8.62, 9.51, 6.16], "Al24": [3.4, 6.16, 10.21], "Al25": [3.14, 4.82, 4.74], "Al26": [3.12, 3.59, 9.37], "Al27": [5.78, 2.25, 10.0], "Al28": [2.93, 1.21, 8.31], "Al29": [8.92, 5.18, 9.27], "Al30": [6.13, 7.31, 6.44], "Al31": [8.54, 0.95, 3.16], "Al32": [6.01, 5.14, 3.85], "Al33": [3.06, 6.56, 7.48], "Al34": [6.32, 10.14, 1.97], "Al35": [1.05, 0.19, 1.58], "Al36": [1.97, 8.87, 8.66], "Al37": [7.49, 4.44, 6.65], "Al38": [0.41, 7.01, 9.93], "Al39": [7.26, 1.35, 5.45], "Al40": [3.32, 0.72, 3.01], "Al41": [8.61, 3.69, 3.66], "Al42": [7.81, 7.52, 2.64], "Al43": [0.09, 2.44, 9.64], "Al44": [0.0, 8.19, 3.4], "O45": [5.49, 1.46, 5.67], "O46": [1.37, 1.04, 3.14], "O47": [6.76, 8.82, 3.2], "O48": [6.01, 1.39, 1.1], "O49": [0.59, 1.65, 5.54], "O50": [2.71, 6.13, 5.79], "O51": [1.42, 7.17, 3.69], "O52": [3.29, 5.27, 3.04], "O53": [8.05, 2.66, 6.27], "O54": [7.42, 4.56, 4.71], "O55": [8.45, 0.11, 4.7], "O56": [7.04, 1.45, 9.08], "O57": [8.14, 3.91, 8.41], "O58": [0.55, 8.76, 9.71], "O59": [2.18, 8.19, 7.05], "O60": [5.66, 6.67, 4.78], "O61": [8.12, 8.06, 0.96], "O62": [2.06, 6.72, 9.09], "O63": [5.58, 8.93, 0.88], "O64": [3.78, 5.03, 8.49], "O65": [10.69, 9.37, 1.88], "O66": [9.83, 6.63, 8.74], "O67": [9.94, 9.14, 7.24], "O68": [5.09, 0.41, 3.1], "O69": [5.96, 3.98, 10.24], "O70": [1.73, 2.61, 9.02], "O71": [7.2, 2.04, 3.66], "O72": [0.63, 9.15, 4.82], "O73": [3.06, 0.19, 4.79], "O74": [4.6, 7.49, 7.51], "O75": [3.69, 2.42, 2.53], "O76": [8.96, 9.92, 9.63], "O77": [0.31, 1.04, 0.32], "O78": [3.44, 9.02, 9.66], "O79": [9.87, 1.58, 8.32], "O80": [6.56, 5.89, 7.41], "O81": [1.49, 0.12, 8.21], "O82": [6.68, 6.2, 2.35], "O83": [2.82, 10.17, 1.64], "O84": [3.09, 4.43, 0.42], "O85": [3.17, 2.38, 6.88], "O86": [5.46, 9.03, 5.64], "O87": [3.96, 8.22, 3.06], "O88": [7.87, 7.94, 6.38], "O89": [8.11, 0.08, 1.75], "O90": [8.69, 4.37, 1.95], "O91": [10.12, 4.03, 10.1], "O92": [0.2, 6.18, 1.0], "O93": [7.58, 5.92, 10.23], "O94": [5.14, 6.53, 10.01], "O95": [4.21, 10.43, 7.67], "O96": [2.98, 7.2, 1.03], "O97": [8.94, 5.47, 6.64], "O98": [10.19, 4.22, 4.36], "O99": [4.72, 4.14, 5.0], "O100": [0.75, 4.2, 7.04], "O101": [7.59, 0.22, 7.0], "O102": [0.03, 6.78, 6.06], "O103": [9.26, 7.51, 3.5], "O104": [5.93, 3.94, 2.46], "O105": [5.82, 3.59, 7.51], "O106": [4.11, 2.1, 9.4], "O107": [0.99, 3.67, 2.22], "O108": [6.44, 8.82, 8.99], "O109": [2.01, 3.51, 4.68], "O110": [9.7, 2.19, 3.15], "Al111": [6.66, 10.28, 5.06]}}, "gap_in_hse06_ev": 5.31, "gap_in_r2scan_ev": 4.22, "levels": [{"charges": "+3/+2", "above_valence_edge_in_hse06_ev": 4.02, "below_conduction_edge_in_hse06_ev": 1.29, "above_valence_edge_in_r2scan_ev": 3.12}, {"charges": "+2/+1", "above_valence_edge_in_hse06_ev": 3.19, "below_conduction_edge_in_hse06_ev": 2.12, "above_valence_edge_in_r2scan_ev": 2.42}, {"charges": "+3/+1", "above_valence_edge_in_hse06_ev": 3.6, "below_conduction_edge_in_hse06_ev": 1.71, "above_valence_edge_in_r2scan_ev": 2.77}], "vertical_levels": [{"from_charge": "+2", "to_charge": "+3", "above_valence_edge_in_hse06_ev": 1.48, "below_conduction_edge_in_hse06_ev": 3.83}, {"from_charge": "+1", "to_charge": "+2", "above_valence_edge_in_hse06_ev": 0.93, "below_conduction_edge_in_hse06_ev": 4.39}], "u_by_charge_in_hse06_ev": {"+2": -0.83}, "states_in_hse06": [{"charge": "+3", "unpaired_electrons": 0, "lowest_of_the_charges_tried_at_fermi_levels": "below 3.60 eV", "formation_energy_in_r2scan_ev": -6.17, "correction_included_in_hse06_ev": 2.53, "bonds_of_the_added_Al": "O at 1.74, O at 1.81, O at 1.82, O at 1.83 Å", "Al_atoms_that_moved_over_1.2_angstrom_and_may_have_moved_the_defect": 2, "other_minima": [{"uncorrected_energy_over_this_in_hse06_ev": 0.21, "unpaired_electrons": 0}], "unpaired_electrons_tried_in_either_method": [0], "starts": {"HSE06": 2, "r²SCAN": 10}, "largest_force_ev_per_angstrom": 0.016, "relaxed_positions_of_atoms_that_moved_over_0.15_angstrom": {"Al6": [1.43, 2.73, 6.41], "Al12": [0.47, 3.01, 3.65], "Al14": [9.49, 7.52, 7.13], "Al17": [10.65, 10.33, 9.03], "Al18": [10.39, 5.14, 5.99], "Al22": [10.4, 4.72, 1.15], "Al23": [9.76, 10.89, 6.54], "Al25": [3.02, 4.69, 4.77], "Al29": [8.92, 5.29, 8.95], "Al41": [8.69, 3.97, 3.65], "Al43": [0.09, 2.56, 9.47], "O47": [6.89, 8.73, 3.45], "O49": [0.42, 1.26, 5.86], "O50": [2.58, 6.01, 5.83], "O55": [8.74, 0.07, 4.74], "O58": [0.68, 8.81, 9.87], "O66": [9.84, 6.87, 8.78], "O67": [10.08, 9.36, 7.37], "O71": [7.07, 1.81, 3.76], "O77": [0.3, 1.0, 0.12], "O79": [9.87, 1.56, 8.15], "O88": [7.9, 7.98, 6.24], "O90": [8.75, 4.51, 1.92], "O91": [10.17, 4.16, 9.94], "O97": [8.96, 5.51, 6.95], "O98": [10.24, 4.45, 4.35], "O100": [0.55, 4.01, 7.08], "O101": [7.87, 0.43, 6.99], "O103": [9.17, 7.81, 3.58], "O109": [1.87, 3.32, 4.74], "O110": [9.6, 2.38, 3.26], "Al111": [8.18, 8.81, 4.74]}}, {"charge": "+2", "unpaired_electrons": 1, "carriers": "on or beside the defect", "formation_energy_in_r2scan_ev": -3.05, "correction_included_in_hse06_ev": 1.24, "bonds_of_the_added_Al": "O at 1.79, O at 1.87, O at 1.90, O at 1.94 Å", "Al_atoms_that_moved_over_1.2_angstrom_and_may_have_moved_the_defect": 2, "atoms_with_most_spin": [{"atom": "Al39", "spin": 0.29, "from_the_added_atom_angstrom": 2.9, "bonds": "O at 1.75, O at 1.79, O at 1.90, O at 1.96 Å"}, {"atom": "Al111", "spin": 0.26}, {"atom": "O55", "spin": 0.12, "from_the_added_atom_angstrom": 1.9, "bonds": "Al at 1.80, Al at 1.87, Al at 1.88 Å"}], "other_minima": [{"uncorrected_energy_over_this_in_hse06_ev": 0.11, "unpaired_electrons": 1}], "unpaired_electrons_tried_in_either_method": [1], "starts": {"HSE06": 2, "r²SCAN": 20}, "largest_force_ev_per_angstrom": 0.007, "relaxed_positions_of_atoms_that_moved_over_0.15_angstrom": {"Al6": [1.44, 2.78, 6.43], "Al12": [0.46, 3.06, 3.66], "Al14": [9.46, 7.53, 7.08], "Al15": [5.2, 8.19, 4.08], "Al17": [10.65, 10.32, 9.04], "Al19": [2.69, 6.89, 2.72], "Al21": [7.6, 10.17, 8.7], "Al22": [10.34, 4.68, 1.14], "Al23": [9.83, 10.86, 6.52], "Al25": [3.01, 4.72, 4.75], "Al29": [8.91, 5.28, 8.91], "Al43": [0.09, 2.53, 9.49], "O47": [6.75, 8.74, 3.39], "O49": [0.51, 1.29, 5.92], "O51": [1.27, 7.09, 3.68], "O55": [9.13, 0.06, 4.7], "O58": [0.68, 8.79, 9.89], "O66": [9.82, 6.85, 8.74], "O67": [10.12, 9.34, 7.4], "O72": [0.78, 9.13, 4.82], "O77": [0.32, 0.99, 0.14], "O79": [9.9, 1.55, 8.16], "O81": [1.58, 0.11, 8.36], "O88": [7.85, 8.02, 6.25], "O89": [8.1, 0.01, 1.93], "O91": [10.14, 4.12, 9.93], "O97": [8.93, 5.51, 6.92], "O98": [10.13, 4.37, 4.36], "O100": [0.57, 4.08, 7.04], "O101": [7.96, 0.39, 7.0], "O103": [9.07, 7.95, 3.67], "O107": [0.97, 3.74, 2.09], "O109": [1.86, 3.36, 4.74], "Al111": [7.97, 9.08, 4.81]}}, {"charge": "+1", "unpaired_electrons": 0, "carriers": "on or beside the defect", "lowest_of_the_charges_tried_at_fermi_levels": "above 3.60 eV", "formation_energy_in_r2scan_ev": -0.63, "correction_included_in_hse06_ev": 0.36, "bonds_of_the_added_Al": "O at 1.86, O at 1.89, O at 1.91, O at 2.01, O at 2.26, Al at 2.62 Å", "Al_atoms_that_moved_over_1.2_angstrom_and_may_have_moved_the_defect": 2, "other_minima": [{"uncorrected_energy_over_this_in_hse06_ev": 0.33, "unpaired_electrons": 0}], "unpaired_electrons_tried_in_either_method": [0, 2], "starts": {"HSE06": 2, "r²SCAN": 33}, "largest_force_ev_per_angstrom": 0.011, "relaxed_positions_of_atoms_that_moved_over_0.15_angstrom": {"Al1": [5.56, 2.33, 2.34], "Al3": [8.31, 2.12, 7.76], "Al4": [1.49, 0.39, 4.81], "Al6": [1.31, 2.78, 6.61], "Al11": [4.66, 2.98, 6.46], "Al12": [0.44, 2.9, 3.71], "Al14": [9.45, 7.39, 7.04], "Al17": [10.66, 10.31, 9.04], "Al18": [10.36, 5.25, 5.68], "Al21": [7.74, 10.11, 8.59], "Al23": [10.07, 10.29, 6.18], "Al25": [2.95, 4.67, 4.83], "Al27": [5.78, 2.33, 9.58], "Al30": [6.17, 7.14, 6.46], "Al31": [8.51, 0.75, 3.39], "Al34": [6.33, 10.39, 1.67], "Al37": [7.65, 4.48, 6.51], "Al39": [6.98, 1.57, 5.09], "Al42": [7.93, 7.4, 2.68], "Al44": [-0.16, 8.43, 3.76], "O45": [5.36, 1.57, 5.68], "O47": [7.04, 8.64, 3.59], "O48": [6.03, 1.51, 0.79], "O49": [0.47, 1.25, 5.97], "O51": [1.44, 7.49, 3.79], "O52": [3.02, 5.24, 3.14], "O53": [7.88, 2.69, 6.12], "O55": [9.26, -0.63, 4.46], "O56": [7.04, 1.3, 8.79], "O57": [8.22, 3.86, 8.2], "O58": [0.66, 8.75, 9.95], "O59": [2.34, 8.19, 7.11], "O65": [10.63, 9.48, 2.06], "O67": [10.24, 9.12, 7.48], "O68": [5.19, 0.51, 2.88], "O70": [1.59, 2.78, 8.83], "O71": [7.18, 2.25, 3.4], "O72": [0.8, 9.31, 5.17], "O73": [3.21, 0.22, 4.68], "O76": [9.03, 9.93, 9.77], "O77": [0.42, 0.96, 0.22], "O80": [6.45, 5.61, 7.29], "O81": [1.6, 0.07, 8.41], "O85": [3.05, 2.28, 6.9], "O86": [5.59, 9.15, 5.54], "O97": [8.89, 5.7, 6.5], "O98": [10.12, 4.32, 4.19], "O99": [4.59, 4.14, 5.14], "O100": [0.45, 4.2, 6.91], "O101": [8.28, 0.2, 6.87], "O102": [0.02, 6.93, 6.0], "O103": [9.44, 7.27, 3.41], "O104": [5.75, 4.07, 2.39], "O105": [5.53, 3.31, 7.91], "O106": [3.95, 2.06, 9.49], "O109": [1.82, 3.29, 4.82], "O110": [9.65, 2.08, 3.39], "Al111": [7.55, 9.46, 5.21]}}]}